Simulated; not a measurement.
{"formula": "CrSiF6·4H2O", "space_group": "P2_1/c", "property": "infrared spectrum", "method": {"name": "r²SCAN+U+rVV10 (U = 1 eV on Cr), from the harmonic vibrations at Γ and the Born charges, with those charges from Berry phases, and with the electronic permittivity in HSE06", "program": "dft", "known_error": "In our tests of r²SCAN on 200 measured infrared and Raman lines of 41 crystals, half of the frequencies were within 1.6% and nine in ten within 7%, soft ones worst, but no intensity was compared with a measurement; none of those tests was on a magnet."}, "notes": ["In our tests HSE06's electronic permittivity was 5% below the measured one in MnO, and 7 to 25% below PBEsol+U's in four oxides.", "By symmetry, the optical modes are 27Ag + 27Bg, seen in Raman spectra alone; and 32Au + 31Bu, seen in infrared spectra alone.", "Only a few kinds of bond are examined in naming a mode's motion, so it may also stretch others.", "The lines are at their harmonic, transverse frequencies. Stability away from Γ wasn't calculated. Intensities are areas, averaged over directions and for a mole of the formula as it's written. A relative one has the largest as 100, and is null where symmetry forbids the line. Brackets give the direction of the field that is absorbed. Only the main shares of the kinetic energy are given.", "Harmonic stretches of bonds to H lie several per cent above the real ones.", "The remaining notes are on the crystal's structure and ground state.", "In our tests on five chlorides and bromides, the gap in r²SCAN with a U was up to 1.5 eV too narrow. We have tested no fluoride, whose gap may be several eV too narrow.", "r²SCAN+U+rVV10 can choose the wrong magnetic order, or give one to a crystal that really has none."], "caution": "The crystal's structure or ground state is in some doubt; see the notes after the results.", "values": {"infrared_active_lines": 63, "strongest_line_cm-1": 3507, "its_intensity_km_per_mol": 2191, "total_intensity_km_per_mol": 13229, "highest_polar_longitudinal_frequency_cm-1": 3636, "lines": [{"frequency_cm-1": 60, "symmetry": "Bu (⊥ b)", "relative_intensity": 0, "raman_active": false, "kinetic_energy": "F 42%, O 22%, Cr 22%"}, {"frequency_cm-1": 63, "symmetry": "Ag", "relative_intensity": null, "raman_active": true, "kinetic_energy": "F 78%, O 19%", "motion": "turns SiF₆ groups"}, {"frequency_cm-1": 66, "symmetry": "Au (∥ b)", "relative_intensity": 0, "raman_active": false, "kinetic_energy": "F 54%, Cr 17%", "motion": "shifts SiF₆ groups"}, {"frequency_cm-1": 73, "symmetry": "Au (∥ b)", "relative_intensity": 0, "raman_active": false, "kinetic_energy": "F 46%, Cr 22%, O 17%", "motion": "shifts SiF₆ groups"}, {"frequency_cm-1": 76, "symmetry": "Bg", "relative_intensity": null, "raman_active": true, "kinetic_energy": "F 89%", "motion": "turns SiF₆ groups"}, {"frequency_cm-1": 84, "symmetry": "Bg", "relative_intensity": null, "raman_active": true, "kinetic_energy": "F 89%", "motion": "turns SiF₆ groups"}, {"frequency_cm-1": 85, "symmetry": "Ag", "relative_intensity": null, "raman_active": true, "kinetic_energy": "F 61%, O 35%", "motion": "turns SiF₆ groups"}, {"frequency_cm-1": 87, "symmetry": "Ag", "relative_intensity": null, "raman_active": true, "kinetic_energy": "F 66%, O 29%", "motion": "turns SiF₆ groups"}, {"frequency_cm-1": 103, "symmetry": "Au (∥ b)", "relative_intensity": 0, "raman_active": false, "kinetic_energy": "Cr 39%, O 29%, F 24%"}, {"frequency_cm-1": 122, "symmetry": "Bu (⊥ b)", "relative_intensity": 3, "raman_active": false, "kinetic_energy": "F 42%, Cr 25%, O 22%"}, {"frequency_cm-1": 126, "symmetry": "Au (∥ b)", "relative_intensity": 2, "raman_active": false, "kinetic_energy": "O 33%, Cr 29%, F 29%"}, {"frequency_cm-1": 127, "symmetry": "Ag", "relative_intensity": null, "raman_active": true, "kinetic_energy": "F 48%, O 46%"}, {"frequency_cm-1": 127, "symmetry": "Bg", "relative_intensity": null, "raman_active": true, "kinetic_energy": "F 70%, O 27%", "motion": "turns SiF₆ groups"}, {"frequency_cm-1": 139, "symmetry": "Bu (⊥ b)", "relative_intensity": 2, "raman_active": false, "kinetic_energy": "Cr 37%, F 32%, O 22%"}, {"frequency_cm-1": 145, "symmetry": "Bg", "relative_intensity": null, "raman_active": true, "kinetic_energy": "O 76%", "motion": "shifts H₂O groups"}, {"frequency_cm-1": 151, "symmetry": "Bu (⊥ b)", "relative_intensity": 5, "raman_active": false, "kinetic_energy": "Cr 51%, F 33%"}, {"frequency_cm-1": 156, "symmetry": "Au (∥ b)", "relative_intensity": 0, "raman_active": false, "kinetic_energy": "Cr 52%, F 34%"}, {"frequency_cm-1": 157, "symmetry": "Bg", "relative_intensity": null, "raman_active": true, "kinetic_energy": "O 63%, F 29%", "motion": "shifts H₂O groups"}, {"frequency_cm-1": 172, "symmetry": "Ag", "relative_intensity": null, "raman_active": true, "kinetic_energy": "O 78%", "motion": "shifts H₂O groups"}, {"frequency_cm-1": 176, "symmetry": "Bu (⊥ b)", "relative_intensity": 0, "raman_active": false, "kinetic_energy": "O 77%", "motion": "shifts H₂O groups"}, {"frequency_cm-1": 180, "symmetry": "Au (∥ b)", "relative_intensity": 1, "raman_active": false, "kinetic_energy": "O 67%", "motion": "shifts H₂O groups"}, {"frequency_cm-1": 181, "symmetry": "Bu (⊥ b)", "relative_intensity": 0, "raman_active": false, "kinetic_energy": "O 49%, Cr 32%", "motion": "shifts H₂O groups"}, {"frequency_cm-1": 188, "symmetry": "Bg", "relative_intensity": null, "raman_active": true, "kinetic_energy": "O 82%", "motion": "shifts H₂O groups"}, {"frequency_cm-1": 192, "symmetry": "Au (∥ b)", "relative_intensity": 0, "raman_active": false, "kinetic_energy": "O 62%, Cr 23%", "motion": "shifts H₂O groups"}, {"frequency_cm-1": 196, "symmetry": "Ag", "relative_intensity": null, "raman_active": true, "kinetic_energy": "O 55%, F 36%", "motion": "shifts H₂O groups"}, {"frequency_cm-1": 219, "symmetry": "Au (∥ b)", "relative_intensity": 0, "raman_active": false, "kinetic_energy": "O 59%, F 24%", "motion": "shifts H₂O groups"}, {"frequency_cm-1": 222, "symmetry": "Bu (⊥ b)", "relative_intensity": 0, "raman_active": false, "kinetic_energy": "O 65%, F 16%", "motion": "shifts H₂O groups"}, {"frequency_cm-1": 227, "symmetry": "Bu (⊥ b)", "relative_intensity": 0, "raman_active": false, "kinetic_energy": "O 59%, F 25%", "motion": "shifts H₂O groups"}, {"frequency_cm-1": 232, "symmetry": "Au (∥ b)", "relative_intensity": 0, "raman_active": false, "kinetic_energy": "O 52%, F 35%", "motion": "shifts H₂O groups"}, {"frequency_cm-1": 235, "symmetry": "Ag", "relative_intensity": null, "raman_active": true, "kinetic_energy": "O 86%", "motion": "shifts H₂O groups"}, {"frequency_cm-1": 257, "symmetry": "Bg", "relative_intensity": null, "raman_active": true, "kinetic_energy": "O 80%", "motion": "shifts H₂O groups"}, {"frequency_cm-1": 263, "symmetry": "Au (∥ b)", "relative_intensity": 0, "raman_active": false, "kinetic_energy": "F 68%, O 24%", "motion": "bends SiF₆ groups"}, {"frequency_cm-1": 264, "symmetry": "Bu (⊥ b)", "relative_intensity": 2, "raman_active": false, "kinetic_energy": "F 84%", "motion": "bends SiF₆ groups"}, {"frequency_cm-1": 269, "symmetry": "Bu (⊥ b)", "relative_intensity": 0, "raman_active": false, "kinetic_energy": "F 83%", "motion": "bends SiF₆ groups"}, {"frequency_cm-1": 275, "symmetry": "Au (∥ b)", "relative_intensity": 0, "raman_active": false, "kinetic_energy": "F 77%, O 16%", "motion": "bends SiF₆ groups"}, {"frequency_cm-1": 285, "symmetry": "Au (∥ b)", "relative_intensity": 0, "raman_active": false, "kinetic_energy": "F 93%", "motion": "bends SiF₆ groups"}, {"frequency_cm-1": 293, "symmetry": "Bu (⊥ b)", "relative_intensity": 0, "raman_active": false, "kinetic_energy": "F 85%", "motion": "bends SiF₆ groups"}, {"frequency_cm-1": 366, "symmetry": "Ag", "relative_intensity": null, "raman_active": true, "kinetic_energy": "O 48%, F 47%"}, {"frequency_cm-1": 371, "symmetry": "Bg", "relative_intensity": null, "raman_active": true, "kinetic_energy": "F 57%, O 38%", "motion": "bends SiF₆ groups"}, {"frequency_cm-1": 382, "symmetry": "Bg", "relative_intensity": null, "raman_active": true, "kinetic_energy": "F 93%", "motion": "bends SiF₆ groups"}, {"frequency_cm-1": 387, "symmetry": "Ag", "relative_intensity": null, "raman_active": true, "kinetic_energy": "F 82%", "motion": "bends SiF₆ groups"}, {"frequency_cm-1": 392, "symmetry": "Ag", "relative_intensity": null, "raman_active": true, "kinetic_energy": "F 80%", "motion": "bends SiF₆ groups"}, {"frequency_cm-1": 396, "symmetry": "Bg", "relative_intensity": null, "raman_active": true, "kinetic_energy": "F 46%, O 44%"}, {"frequency_cm-1": 399, "symmetry": "Ag", "relative_intensity": null, "raman_active": true, "kinetic_energy": "F 56%, O 37%"}, {"frequency_cm-1": 403, "symmetry": "Bg", "relative_intensity": null, "raman_active": true, "kinetic_energy": "F 60%, O 31%", "motion": "bends SiF₆ groups"}, {"frequency_cm-1": 417, "symmetry": "Bu (⊥ b)", "relative_intensity": 14, "raman_active": false, "kinetic_energy": "H 84%", "motion": "turns H₂O groups"}, {"frequency_cm-1": 420, "symmetry": "Au (∥ b)", "relative_intensity": 10, "raman_active": false, "kinetic_energy": "H 56%, F 28%", "motion": "turns H₂O groups"}, {"frequency_cm-1": 426, "symmetry": "Ag", "relative_intensity": null, "raman_active": true, "kinetic_energy": "O 56%, F 32%", "motion": "shifts H₂O groups"}, {"frequency_cm-1": 430, "symmetry": "Bg", "relative_intensity": null, "raman_active": true, "kinetic_energy": "O 51%, F 40%"}, {"frequency_cm-1": 443, "symmetry": "Ag", "relative_intensity": null, "raman_active": true, "kinetic_energy": "H 72%, F 21%", "motion": "turns H₂O groups"}, {"frequency_cm-1": 445, "symmetry": "Bu (⊥ b)", "relative_intensity": 2, "raman_active": false, "kinetic_energy": "F 65%, Si 17%", "motion": "bends SiF₆ groups"}, {"frequency_cm-1": 451, "symmetry": "Bg", "relative_intensity": null, "raman_active": true, "kinetic_energy": "F 70%, H 19%", "motion": "stretches Si–F antisymmetrically"}, {"frequency_cm-1": 455, "symmetry": "Au (∥ b)", "relative_intensity": 3, "raman_active": false, "kinetic_energy": "F 65%, Si 17%", "motion": "bends SiF₆ groups"}, {"frequency_cm-1": 455, "symmetry": "Ag", "relative_intensity": null, "raman_active": true, "kinetic_energy": "F 77%, H 17%", "motion": "stretches Si–F antisymmetrically"}, {"frequency_cm-1": 464, "symmetry": "Au (∥ b)", "relative_intensity": 4, "raman_active": false, "kinetic_energy": "F 54%, O 17%, Si 15%", "motion": "bends SiF₆ groups"}, {"frequency_cm-1": 465, "symmetry": "Bu (⊥ b)", "relative_intensity": 4, "raman_active": false, "kinetic_energy": "F 37%, O 25%"}, {"frequency_cm-1": 471, "symmetry": "Bg", "relative_intensity": null, "raman_active": true, "kinetic_energy": "H 64%, F 35%", "motion": "turns H₂O groups"}, {"frequency_cm-1": 474, "symmetry": "Bu (⊥ b)", "relative_intensity": 5, "raman_active": false, "kinetic_energy": "F 66%, H 16%", "motion": "bends SiF₆ groups"}, {"frequency_cm-1": 478, "symmetry": "Au (∥ b)", "relative_intensity": 0, "raman_active": false, "kinetic_energy": "O 35%, H 23%, Cr 20%", "motion": "stretches Cr–O"}, {"frequency_cm-1": 488, "symmetry": "Au (∥ b)", "relative_intensity": 0, "raman_active": false, "kinetic_energy": "O 36%, H 25%, Cr 21%", "motion": "stretches Cr–O"}, {"frequency_cm-1": 489, "symmetry": "Bu (⊥ b)", "relative_intensity": 2, "raman_active": false, "kinetic_energy": "O 40%, F 21%, Cr 21%", "motion": "stretches Cr–O"}, {"frequency_cm-1": 491, "symmetry": "Ag", "relative_intensity": null, "raman_active": true, "kinetic_energy": "F 74%", "motion": "stretches Si–F antisymmetrically"}, {"frequency_cm-1": 495, "symmetry": "Bg", "relative_intensity": null, "raman_active": true, "kinetic_energy": "F 84%", "motion": "stretches Si–F antisymmetrically"}, {"frequency_cm-1": 497, "symmetry": "Bu (⊥ b)", "relative_intensity": 3, "raman_active": false, "kinetic_energy": "O 48%, Cr 27%", "motion": "stretches Cr–O"}, {"frequency_cm-1": 510, "symmetry": "Au (∥ b)", "relative_intensity": 1, "raman_active": false, "kinetic_energy": "F 31%, O 29%, H 22%", "motion": "stretches Cr–O"}, {"frequency_cm-1": 516, "symmetry": "Ag", "relative_intensity": null, "raman_active": true, "kinetic_energy": "H 74%, F 25%", "motion": "turns H₂O groups"}, {"frequency_cm-1": 523, "symmetry": "Bu (⊥ b)", "relative_intensity": 2, "raman_active": false, "kinetic_energy": "H 66%, F 26%", "motion": "turns H₂O groups"}, {"frequency_cm-1": 536, "symmetry": "Au (∥ b)", "relative_intensity": 0, "raman_active": false, "kinetic_energy": "H 62%, F 32%", "motion": "turns H₂O groups"}, {"frequency_cm-1": 546, "symmetry": "Bg", "relative_intensity": null, "raman_active": true, "kinetic_energy": "H 85%", "motion": "turns H₂O groups"}, {"frequency_cm-1": 610, "symmetry": "Ag", "relative_intensity": null, "raman_active": true, "kinetic_energy": "H 83%", "motion": "turns H₂O groups"}, {"frequency_cm-1": 621, "symmetry": "Bu (⊥ b)", "relative_intensity": 33, "raman_active": false, "kinetic_energy": "H 82%", "motion": "turns H₂O groups"}, {"frequency_cm-1": 660, "symmetry": "Au (∥ b)", "relative_intensity": 4, "raman_active": false, "kinetic_energy": "H 45%, Si 31%, F 19%"}, {"frequency_cm-1": 660, "symmetry": "Bg", "relative_intensity": null, "raman_active": true, "kinetic_energy": "F 97%", "motion": "stretches Si–F symmetrically"}, {"frequency_cm-1": 663, "symmetry": "Ag", "relative_intensity": null, "raman_active": true, "kinetic_energy": "F 91%", "motion": "stretches Si–F symmetrically"}, {"frequency_cm-1": 674, "symmetry": "Bu (⊥ b)", "relative_intensity": 20, "raman_active": false, "kinetic_energy": "Si 58%, F 34%", "motion": "stretches Si–F antisymmetrically"}, {"frequency_cm-1": 676, "symmetry": "Bg", "relative_intensity": null, "raman_active": true, "kinetic_energy": "H 91%", "motion": "turns H₂O groups"}, {"frequency_cm-1": 683, "symmetry": "Au (∥ b)", "relative_intensity": 0, "raman_active": false, "kinetic_energy": "Si 45%, F 32%, H 20%", "motion": "stretches Si–F antisymmetrically"}, {"frequency_cm-1": 695, "symmetry": "Au (∥ b)", "relative_intensity": 18, "raman_active": false, "kinetic_energy": "H 38%, Si 35%, F 24%", "motion": "stretches Si–F antisymmetrically"}, {"frequency_cm-1": 703, "symmetry": "Au (∥ b)", "relative_intensity": 10, "raman_active": false, "kinetic_energy": "H 66%, Si 17%", "motion": "turns H₂O groups"}, {"frequency_cm-1": 713, "symmetry": "Bu (⊥ b)", "relative_intensity": 11, "raman_active": false, "kinetic_energy": "Si 40%, H 32%, F 25%", "motion": "stretches Si–F antisymmetrically"}, {"frequency_cm-1": 721, "symmetry": "Bg", "relative_intensity": null, "raman_active": true, "kinetic_energy": "H 91%", "motion": "turns H₂O groups"}, {"frequency_cm-1": 738, "symmetry": "Ag", "relative_intensity": null, "raman_active": true, "kinetic_energy": "H 92%", "motion": "turns H₂O groups"}, {"frequency_cm-1": 750, "symmetry": "Ag", "relative_intensity": null, "raman_active": true, "kinetic_energy": "H 94%", "motion": "turns H₂O groups"}, {"frequency_cm-1": 753, "symmetry": "Bu (⊥ b)", "relative_intensity": 8, "raman_active": false, "kinetic_energy": "H 59%, Si 23%", "motion": "turns H₂O groups"}, {"frequency_cm-1": 760, "symmetry": "Au (∥ b)", "relative_intensity": 9, "raman_active": false, "kinetic_energy": "H 64%, Si 18%", "motion": "turns H₂O groups"}, {"frequency_cm-1": 760, "symmetry": "Bg", "relative_intensity": null, "raman_active": true, "kinetic_energy": "H 93%", "motion": "turns H₂O groups"}, {"frequency_cm-1": 774, "symmetry": "Bu (⊥ b)", "relative_intensity": 31, "raman_active": false, "kinetic_energy": "Si 56%, F 32%", "motion": "stretches Si–F antisymmetrically"}, {"frequency_cm-1": 798, "symmetry": "Au (∥ b)", "relative_intensity": 3, "raman_active": false, "kinetic_energy": "H 75%", "motion": "turns H₂O groups"}, {"frequency_cm-1": 802, "symmetry": "Bu (⊥ b)", "relative_intensity": 8, "raman_active": false, "kinetic_energy": "H 90%", "motion": "turns H₂O groups"}, {"frequency_cm-1": 806, "symmetry": "Bg", "relative_intensity": null, "raman_active": true, "kinetic_energy": "H 93%", "motion": "turns H₂O groups"}, {"frequency_cm-1": 828, "symmetry": "Au (∥ b)", "relative_intensity": 0, "raman_active": false, "kinetic_energy": "H 60%, Si 23%", "motion": "turns H₂O groups"}, {"frequency_cm-1": 847, "symmetry": "Ag", "relative_intensity": null, "raman_active": true, "kinetic_energy": "H 94%", "motion": "turns H₂O groups"}, {"frequency_cm-1": 854, "symmetry": "Bu (⊥ b)", "relative_intensity": 1, "raman_active": false, "kinetic_energy": "H 81%", "motion": "turns H₂O groups"}, {"frequency_cm-1": 1638, "symmetry": "Ag", "relative_intensity": null, "raman_active": true, "kinetic_energy": "H 93%", "motion": "bends H₂O groups"}, {"frequency_cm-1": 1643, "symmetry": "Bu (⊥ b)", "relative_intensity": 3, "raman_active": false, "kinetic_energy": "H 93%", "motion": "bends H₂O groups"}, {"frequency_cm-1": 1658, "symmetry": "Au (∥ b)", "relative_intensity": 9, "raman_active": false, "kinetic_energy": "H 94%", "motion": "bends H₂O groups"}, {"frequency_cm-1": 1668, "symmetry": "Bg", "relative_intensity": null, "raman_active": true, "kinetic_energy": "H 93%", "motion": "bends H₂O groups"}, {"frequency_cm-1": 1669, "symmetry": "Ag", "relative_intensity": null, "raman_active": true, "kinetic_energy": "H 94%", "motion": "bends H₂O groups"}, {"frequency_cm-1": 1670, "symmetry": "Bu (⊥ b)", "relative_intensity": 9, "raman_active": false, "kinetic_energy": "H 94%", "motion": "bends H₂O groups"}, {"frequency_cm-1": 1680, "symmetry": "Bg", "relative_intensity": null, "raman_active": true, "kinetic_energy": "H 94%", "motion": "bends H₂O groups"}, {"frequency_cm-1": 1682, "symmetry": "Au (∥ b)", "relative_intensity": 0, "raman_active": false, "kinetic_energy": "H 94%", "motion": "bends H₂O groups"}, {"frequency_cm-1": 3497, "symmetry": "Au (∥ b)", "relative_intensity": 8, "raman_active": false, "kinetic_energy": "H 96%", "motion": "stretches O–H symmetrically"}, {"frequency_cm-1": 3498, "symmetry": "Bg", "relative_intensity": null, "raman_active": true, "kinetic_energy": "H 96%", "motion": "stretches O–H symmetrically"}, {"frequency_cm-1": 3507, "symmetry": "Ag", "relative_intensity": null, "raman_active": true, "kinetic_energy": "H 93%", "motion": "stretches O–H"}, {"frequency_cm-1": 3507, "symmetry": "Bu (⊥ b)", "relative_intensity": 100, "raman_active": false, "kinetic_energy": "H 93%", "motion": "stretches O–H"}, {"frequency_cm-1": 3513, "symmetry": "Au (∥ b)", "relative_intensity": 42, "raman_active": false, "kinetic_energy": "H 96%", "motion": "stretches O–H symmetrically"}, {"frequency_cm-1": 3538, "symmetry": "Ag", "relative_intensity": null, "raman_active": true, "kinetic_energy": "H 94%", "motion": "stretches O–H"}, {"frequency_cm-1": 3539, "symmetry": "Bg", "relative_intensity": null, "raman_active": true, "kinetic_energy": "H 96%", "motion": "stretches O–H symmetrically"}, {"frequency_cm-1": 3540, "symmetry": "Bu (⊥ b)", "relative_intensity": 33, "raman_active": false, "kinetic_energy": "H 93%", "motion": "stretches O–H"}, {"frequency_cm-1": 3544, "symmetry": "Ag", "relative_intensity": null, "raman_active": true, "kinetic_energy": "H 93%", "motion": "stretches O–H"}, {"frequency_cm-1": 3548, "symmetry": "Bu (⊥ b)", "relative_intensity": 64, "raman_active": false, "kinetic_energy": "H 95%", "motion": "stretches O–H"}, {"frequency_cm-1": 3549, "symmetry": "Bu (⊥ b)", "relative_intensity": 27, "raman_active": false, "kinetic_energy": "H 95%", "motion": "stretches O–H"}, {"frequency_cm-1": 3576, "symmetry": "Ag", "relative_intensity": null, "raman_active": true, "kinetic_energy": "H 96%", "motion": "stretches O–H symmetrically"}, {"frequency_cm-1": 3577, "symmetry": "Bg", "relative_intensity": null, "raman_active": true, "kinetic_energy": "H 93%", "motion": "stretches O–H antisymmetrically"}, {"frequency_cm-1": 3585, "symmetry": "Au (∥ b)", "relative_intensity": 23, "raman_active": false, "kinetic_energy": "H 93%", "motion": "stretches O–H antisymmetrically"}, {"frequency_cm-1": 3595, "symmetry": "Au (∥ b)", "relative_intensity": 62, "raman_active": false, "kinetic_energy": "H 92%", "motion": "stretches O–H antisymmetrically"}, {"frequency_cm-1": 3644, "symmetry": "Bg", "relative_intensity": null, "raman_active": true, "kinetic_energy": "H 93%", "motion": "stretches O–H antisymmetrically"}]}, "structure": {"cell": {"a": 5.179, "b": 9.613, "c": 7.346, "beta": 105.05}, "sites": [["Cr", "2a", 0, 0, 0], ["H", "4e", 0.2173, 0.15, 0.778], ["H", "4e", 0.2132, 0.241, 0.9524], ["H", "4e", 0.25, 0.7275, 0.4436], ["H", "4e", 0.2542, 0.6273, 0.2773], ["Si", "2d", 0.5, 0, 0.5], ["O", "4e", 0.1156, 0.168, 0.8706], ["O", "4e", 0.2561, 0.6295, 0.4105], ["F", "4e", 0.2509, 0.6038, 0.0361], ["F", "4e", 0.301, 0.056, 0.2958], ["F", "4e", 0.3916, 0.1343, 0.6138]], "relaxed_in": "r²SCAN+U+rVV10 (U = 1 eV on Cr)", "starting_structure": "a calculated one from the Materials Project"}, "ground_state": {"method": "r²SCAN+U+rVV10", "program": "dft", "energy_above_hull_meV_per_atom": 9, "magnetic_order": "ferromagnetic", "kind_of_order_is_decided_in_this_method": false}, "notes_on_the_results": {"notes": ["The Born charges, as means over directions and each element's atoms, are 2.00 for Cr, 0.57 for H, 3.63 for Si, −0.95 for O and −1.07 for F. A line's dipole needn't follow from the mean Born charges, since their principal values run from 0.29 to 1.07 for H, from −1.22 to −0.66 for O and from −1.60 to −0.70 for F.", "The remaining notes are on the crystal's structure and ground state.", "The magnetic order is undecided, since the lowest states are too close to rank with confidence."]}, "run_times": {"this_property": ["r²SCAN+U+rVV10 finite-difference Γ-point phonons with their ground state (40 atoms, 48 k-points, spin-polarised): 31 min on 16 vCPUs (Intel Xeon).", "r²SCAN+U+rVV10 single point with Berry-phase polarisation, 61 runs (40 atoms, 72 k-points, spin-polarised): 17 to 96 s each on 16 vCPUs, summing to 52 min.", "HSE06 single point (40 atoms, 12 k-points, spin-polarised): 2.0 min on 16 vCPUs (AMD EPYC).", "HSE06 DFPT permittivity and Born charges with their ground state (40 atoms, 12 k-points, further k-points of its own for the field's response, spin-polarised): 2.9 min on 32 vCPUs (AMD EPYC).", "Together these used 24 vCPU-hours."]}}